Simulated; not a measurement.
{"formula": "KBaAmWO6", "space_group": "F-43m", "property": "Bader charges", "method": {"name": "r²SCAN, with Bader's analysis of the density", "program": "our DFT code", "known_error": "In our tests on over 100 crystals, our DFT code's and VASP's mean charges of an element differed by 0.01 e in the median, and by about 0.3 e at most, in perchlorates, where our DFT code's match a calculation with all the electrons."}, "notes": ["A Bader charge is not an oxidation state: in a salt it's usually smaller, and in an alloy it also counts how the atoms share the space.", "Our own script averages the atoms' charges, and gives any maximum of the density on a bond between two like atoms of a non-metal or metalloid to those atoms.", "The values leave out spin–orbit coupling.", "The remaining notes are on the crystal's structure and ground state.", "Nearly all the compounds of Am from which the hull is built are copies of like elements' compounds, so a missing competing phase is likelier than usual.", "A partly filled 5f shell has several states in r²SCAN, and a calculation can end in one that is up to 0.1 eV per atom above the lowest, with another gap and another ranking of the magnetic orders. In our tests against measurement, r²SCAN bound trivalent americium too weakly, by about 0.8 eV for each Am atom, and tetravalent by 0.4. So it can make americium divalent where it really isn't.", "The ground state's moments on americium are the spins alone, without the orbital moments that spin–orbit coupling brings. In trivalent americium, the usual kind, the orbital moment cancels the spin, so americium may really have no moment.", "r²SCAN puts the filled 5f levels of americium too high and the empty ones too low, so the real gap may be much wider than r²SCAN's, as it was by 1.5 to 2 eV in our tests of three dioxides.", "The ground state's two gaps alone don't show whether spin–orbit coupling has inverted the bands.", "With spin–orbit coupling a gap in r²SCAN is usually too narrow, unless the bands are inverted, so it needn't be nearer the real one than the gap without.", "r²SCAN can choose the wrong magnetic order, or give one to a crystal that really has none."], "caution": "The crystal's structure or ground state is in some doubt; see the notes after the results.", "structure": {"cell": {"a": 8.469}, "sites": [["K", "4a", 0, 0, 0], ["Ba", "4b", 0.5, 0.5, 0.5], ["Am", "4c", 0.25, 0.25, 0.25], ["W", "4d", 0.75, 0.75, 0.75], ["O", "24g", 0.5224, 0.25, 0.25]], "relaxed_in": "r²SCAN", "starting_structure": "a guess, made by putting other elements into another crystal's structure, with its cell estimated from like compounds, by learned potentials and a fit to DFT's volumes"}, "values": {"mean_charges_e": {"K": 0.85, "Ba": 1.61, "Am": 2.1, "W": 3.13, "O": -1.28}, "mean_basin_volumes_Å3": {"K": 17.9, "Ba": 23.4, "Am": 16.9, "W": 8.6, "O": 14.2}}, "ground_state": {"method": "r²SCAN", "program": "our DFT code", "energy_above_hull_meV_per_atom": 28, "magnetic_order": "ferromagnetic", "kind_of_order_is_decided_in_this_method": false}, "notes_on_the_results": {"notes": ["The remaining notes are on the crystal's structure and ground state.", "A distortion to a lower symmetry strains the crystal by up to 1.0% and shifts atoms by up to 0.04 Å, which is averaged out in the structure that is given."]}, "run_times": {"this_property": ["Our DFT code, r²SCAN single point with Bader charges (40 atoms, 128 k-points, spin-polarised): 20 min on 16 vCPUs (Intel Xeon)."]}}